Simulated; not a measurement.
{"material": "amorphous Si₄₃H₂₇N₁₉C₁₁ at 2.279 g/cm³", "family": "covalent amorphous films", "design": {"base": "Si", "second": "H", "second_percent": 27, "third": "N", "third_percent": 19, "fourth": "C", "fourth_percent": 11, "packing": 93}, "nominal_atomic_percent": {"C": 11.0, "H": 27.0, "N": 19.0, "Si": 43.0}, "method": "One cell of this glass, which learned potentials quenched from the melt and DFT then relaxed. One cell's values scatter about the glass's. Springs hindered gas molecules from forming while it was hot, and where there is Si they also hinder any O from bonding to C or H. The density is an input. So fast a quench leaves far more dangling bonds than a real film has, and the composition may really crystallise or unmix. VASP then calculated the cells in r²SCAN+rVV10 at one k-point, without spin. A cell counts as relaxed if no force is over 0.15 eV/Å. A learned potential proposes how the ions follow a strain or a field, and directions in which it slides are pinned. That can leave one cell's modulus a fifth too high. The moduli are Voigt's averages, an upper bound. Neighbours are counted within 0.4 Å of the sum of their covalent radii but not across four-membered rings, and their means are over the atoms other than hydrogen. The mean bond length averages each kind of bond's median, and leaves out bonds to hydrogen. The formation energy is from the elements' crystals and molecules, whose runs had their own cutoff and k-meshes, with no correction. The electrons' responses are plain r²SCAN's. The spectrum is of independent electrons on a finer mesh, with the empty bands raised by HSE06's shift. The index is at 633 nm, from ε∞ in a finite field, with that spectrum's dispersion. A defect's absorption can pull a cell's index below √ε∞.", "check_against_measurements": {"summary": "Against measurements on deposited films, at their measured densities, this method's mean error, and its root-mean-square error in a change, were: Young's modulus 15% high and 31% (9 cases, and 4 with no value); index 31% high and 76% (10 cases, and 7 with no value); dielectric constant κ 4% low and 23% (13 cases, and 1 with no value). Over amorphous materials of all sorts, they were 1% high and 2% for 50 bond lengths, and 1% high and 13% for 53 coordination numbers. The index did no better than predicting no change. No formation energy or thermal conductivity was compared.", "properties": {"Young's modulus": {"bar": "missed, with an error in a change of 31%, against a bar of 22% and 143% for predicting no change", "least_change_taken_as_resolved": "37%"}, "dielectric constant κ": {"bar": "missed, with an error in a change of 23%, against a bar of 15% and 40% for predicting no change", "least_change_taken_as_resolved": "27%"}, "mean bond length": {"bar": "missed, with an error in a change of 2.7% among films, against a bar of 2% and 22% for predicting no change", "least_change_taken_as_resolved": "4%"}, "mean coordination number": {"bar": "missed, with an error in a change of 13% (15% among films), against a bar of 10% and 69% for predicting no change", "least_change_taken_as_resolved": "17%"}}, "failed": {"refractive index": "an error in a change of 76%, against a bar of 3.5% and 18% for predicting no change"}}, "atoms_in_the_cell": {"C": 13, "H": 33, "N": 23, "Si": 52}, "density_g_per_cm3": 2.279, "youngs_modulus_gpa": 123.296, "mean_coordination": 3.682, "mean_bond_length_angstrom": 1.951, "formation_energy_ev_per_atom": -0.247, "pressure_gpa": 2.972, "static_dielectric_constant": 8.741, "refractive_index": 2.627, "bulk_modulus_gpa": 83.341, "shear_modulus_gpa": 49.183, "electronic_dielectric_constant": 6.314, "hse06_gap_between_levels_at_gamma_ev": 0.853, "failures": [], "structure_from_the_learned_potential": {"cubic_cell_side_angstrom": 11.284, "positions_angstrom": {"C": [[8.894, 4.206, 4.65], [1.969, 1.457, 3.566], [9.765, 9.503, 2.641], [3.777, 2.172, 6.73], [4.843, 1.261, 6.096], [6.784, 1.829, 9.56], [5.989, 2.061, 8.553], [7.57, 6.644, 10.052], [7.559, 1.429, 10.534], [7.926, 4.669, 3.64], [9.629, 8.848, 6.811], [9.326, 10.103, 3.913], [0.262, 3.622, 7.555]], "H": [[1.346, 4.496, 3.241], [9.921, 6.782, 4.363], [3.307, 2.8, 5.971], [2.966, 1.572, 7.152], [0.747, 6.594, 10.797], [2.507, 0.955, 4.367], [3.626, 0.954, 9.362], [10.845, 9.332, 2.644], [6.335, 9.038, 1.645], [6.248, 10.668, 10.674], [9.653, 5.383, 0.281], [4.403, 0.529, 5.416], [1.051, 0.905, 3.367], [10.476, 5.383, 2.733], [1.02, 3.551, 8.343], [10.584, 7.38, 1.189], [0.988, 0.801, 7.714], [5.515, 1.855, 5.467], [1.698, 2.455, 3.913], [0.524, 2.882, 6.79], [3.703, 10.079, 6.32], [0.369, 9.314, 11.103], [0.382, 4.295, 10.501], [0.954, 9.389, 1.859], [9.829, 2.206, 2.894], [4.713, 2.662, 10.912], [5.653, 6.054, 6.748], [1.441, 10.088, 3.715], [5.318, 4.253, 4.794], [6.588, 6.638, 9.564], [1.786, 10.615, 5.991], [6.701, 4.193, 6.255], [9.846, 4.738, 4.728]], "N": [[10.099, 0.338, 6.421], [7.682, 9.371, 8.979], [8.123, 6.766, 1.793], [9.8, 2.829, 0.231], [10.916, 10.188, 8.872], [7.501, 0.019, 7.008], [8.955, 7.055, 4.525], [8.058, 1.284, 4.648], [6.436, 10.15, 4.031], [8.56, 5.896, 7.121], [7.364, 4.338, 0.378], [1.334, 0.442, 10.36], [5.248, 10.423, 8.223], [8.747, 2.811, 7.01], [8.723, 8.996, 0.255], [6.338, 7.274, 3.962], [9.23, 4.378, 9.293], [7.202, 8.431, 6.309], [7.503, 3.593, 2.975], [9.804, 7.489, 9.249], [10.067, 0.086, 0.083], [10.106, 1.583, 9.007], [7.887, 0.18, 1.928]], "Si": [[6.207, 8.686, 4.981], [8.721, 2.581, 3.785], [6.772, 1.143, 0.937], [4.67, 0.206, 1.29], [0.166, 3.393, 0.393], [6.501, 3.364, 1.534], [5.909, 0.55, 7.445], [4.15, 3.673, 2.044], [3.02, 1.637, 2.01], [1.108, 9.649, 5.077], [9.086, 10.457, 1.146], [3.934, 8.721, 5.453], [2.666, 5.362, 5.746], [8.456, 8.265, 10.019], [10.741, 8.561, 8.243], [1.556, 6.452, 0.749], [7.76, 6.523, 3.439], [3.582, 8.714, 3.215], [4.725, 8.128, 10.491], [0.471, 4.942, 2.128], [10.204, 10.074, 5.497], [4.843, 6.811, 3.181], [8.595, 1.184, 6.315], [6.108, 9.714, 9.565], [3.697, 9.686, 7.914], [7.183, 6.049, 0.468], [8.949, 4.209, 11.004], [10.881, 0.396, 7.968], [0.047, 10.6, 10.491], [7.972, 9.632, 7.315], [1.295, 7.17, 7.919], [8.872, 6.02, 8.848], [5.489, 9.838, 2.587], [8.636, 7.416, 6.169], [9.291, 7.991, 1.544], [3.48, 3.185, 10.23], [1.974, 7.598, 5.733], [9.911, 3.137, 8.256], [3.532, 7.415, 8.621], [4.14, 4.776, 4.051], [5.029, 6.552, 0.841], [3.387, 5.06, 0.327], [0.519, 5.292, 6.659], [9.409, 1.447, 10.574], [4.397, 5.573, 7.372], [2.138, 8.634, 1.441], [2.744, 11.062, 9.57], [1.814, 1.846, 0.018], [8.153, 4.318, 6.362], [4.539, 3.23, 8.134], [7.862, 11.091, 3.689], [3.541, 9.857, 0.06]]}}, "structure_relaxed_by_dft": {"cubic_cell_side_angstrom": 11.284, "positions_angstrom": {"C": [[8.891, 4.206, 4.642], [1.923, 1.454, 3.563], [9.788, 9.482, 2.632], [3.785, 2.202, 6.729], [4.849, 1.283, 6.094], [6.784, 1.832, 9.568], [5.983, 2.068, 8.565], [7.558, 6.634, 10.052], [7.555, 1.432, 10.554], [7.925, 4.665, 3.632], [9.648, 8.862, 6.829], [9.366, 10.152, 3.915], [0.263, 3.631, 7.557]], "H": [[1.333, 4.519, 3.223], [9.951, 6.828, 4.365], [3.316, 2.838, 5.968], [2.966, 1.606, 7.153], [0.76, 6.629, 10.755], [2.456, 0.95, 4.37], [3.593, 0.963, 9.257], [10.88, 9.382, 2.583], [6.282, 9.052, 1.625], [6.225, 10.651, 10.715], [9.633, 5.375, 0.272], [4.419, 0.556, 5.397], [0.999, 0.903, 3.359], [10.428, 5.355, 2.679], [1.017, 3.53, 8.352], [10.578, 7.338, 1.116], [1.008, 0.811, 7.721], [5.551, 1.881, 5.492], [1.652, 2.458, 3.908], [0.504, 2.865, 6.802], [3.685, 10.108, 6.333], [0.374, 9.305, 11.148], [0.387, 4.342, 10.474], [0.985, 9.457, 1.851], [9.829, 2.234, 2.864], [4.692, 2.615, 10.95], [5.746, 6.093, 6.83], [1.405, 10.064, 3.672], [5.341, 4.201, 4.813], [6.576, 6.624, 9.559], [1.867, 10.574, 5.909], [6.678, 4.2, 6.258], [9.842, 4.746, 4.75]], "N": [[10.101, 0.338, 6.446], [7.691, 9.386, 9.005], [8.12, 6.76, 1.792], [9.808, 2.841, 0.229], [10.953, 10.181, 8.884], [7.505, 0.02, 7.028], [8.975, 7.066, 4.528], [8.037, 1.29, 4.665], [6.421, 10.148, 4.046], [8.569, 5.894, 7.114], [7.329, 4.316, 0.377], [1.344, 0.441, 10.357], [5.246, 10.413, 8.242], [8.752, 2.812, 6.997], [8.725, 8.984, 0.266], [6.344, 7.25, 3.992], [9.204, 4.368, 9.283], [7.216, 8.437, 6.325], [7.485, 3.585, 2.992], [9.796, 7.484, 9.246], [10.061, 0.085, 0.083], [10.108, 1.585, 9.009], [7.871, 0.161, 1.933]], "Si": [[6.219, 8.683, 4.995], [8.728, 2.563, 3.789], [6.757, 1.101, 0.949], [4.629, 0.199, 1.282], [0.166, 3.427, 0.356], [6.487, 3.344, 1.54], [5.906, 0.543, 7.452], [4.137, 3.662, 2.054], [2.984, 1.636, 2.013], [1.077, 9.647, 5.044], [9.098, 10.443, 1.168], [3.938, 8.675, 5.507], [2.707, 5.405, 5.752], [8.456, 8.256, 10.034], [10.76, 8.549, 8.25], [1.543, 6.484, 0.727], [7.78, 6.532, 3.443], [3.594, 8.711, 3.237], [4.729, 8.107, 10.497], [0.461, 4.97, 2.109], [10.194, 10.091, 5.486], [4.842, 6.783, 3.209], [8.598, 1.181, 6.319], [6.118, 9.719, 9.583], [3.729, 9.63, 7.906], [7.175, 6.044, 0.474], [8.92, 4.199, 10.992], [10.893, 0.395, 7.979], [0.048, 10.589, 10.513], [7.994, 9.633, 7.337], [1.293, 7.135, 7.904], [8.865, 6.02, 8.846], [5.48, 9.855, 2.6], [8.66, 7.432, 6.177], [9.323, 7.982, 1.563], [3.493, 3.192, 10.242], [1.922, 7.589, 5.709], [9.909, 3.139, 8.253], [3.532, 7.375, 8.641], [4.161, 4.737, 4.078], [5.027, 6.556, 0.876], [3.387, 5.073, 0.335], [0.549, 5.276, 6.627], [9.415, 1.452, 10.58], [4.459, 5.588, 7.376], [2.148, 8.66, 1.44], [2.73, 11.067, 9.51], [1.811, 1.861, 0.003], [8.14, 4.317, 6.359], [4.554, 3.261, 8.133], [7.889, 11.069, 3.71], [3.533, 9.856, 0.013]]}}, "run_times": ["melt and quenches on learned NEPs in LAMMPS, and an anneal on PET-MAD-S 1.6, 6 runs (121 to 126 atoms): 3,084 to 5,744 s each on 4 vCPUs (AMD EPYC, Intel Xeon).", "r²SCAN+rVV10 relaxation in VASP, 6 runs (121 to 126 atoms): 533 to 1,342 s each on 16 vCPUs (AMD EPYC).", "r²SCAN response to a field in VASP, 4 runs (121 to 126 atoms): 1,232 to 2,595 s each on 16 vCPUs (AMD EPYC).", "r²SCAN+rVV10 force constants in VASP, 4 runs (121 to 126 atoms): 669 to 836 s each on 16 vCPUs (AMD EPYC).", "r²SCAN+rVV10 elastic constants in VASP, 6 runs (121 to 126 atoms): 777 to 1,576 s each on 16 vCPUs (AMD EPYC, Intel Xeon).", "HSE06 levels in VASP, 4 runs (121 to 126 atoms): 119 to 149 s each on 16 vCPUs (AMD EPYC, Intel Xeon).", "r²SCAN optical spectrum in VASP, 4 runs (121 to 126 atoms): 417 to 597 s each on 16 vCPUs (AMD EPYC, Intel Xeon)."]}